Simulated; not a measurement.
{"formula": "Ag8SnSe6", "space_group": "Pmn2_1", "property": "effective masses", "method": {"name": "r²SCAN without spin–orbit coupling or phonons, as the bare bands' conductivity masses, averaged over each edge's carriers at 300 K", "program": "The DFT code and BoltzTraP2 26.3.1"}, "notes": ["A carrier's mass is the harmonic mean over directions.", "The distance to the next band is the least at one k-point, among the states within 0.1 eV of the edge.", "Spin–orbit coupling on its heavy atoms can change the masses markedly.", "Coordinates of k are in the reciprocal axes of the conventional cell.", "The remaining notes are on the crystal's structure and ground state.", "A crystal with this formula and space group has been made, but this one began from another, predicted structure, and needn't have the same arrangement of atoms.", "r²SCAN puts Cu's and Ag's filled d levels too high, so such a compound's gap is typically 0.6 to 1.1 eV too narrow, and can close."], "caution": "Some of these results are doubtful; see the notes after them.", "structure": {"cell": {"a": 8.06, "b": 7.844, "c": 11.019}, "sites": [["Ag", "2a", 0, 0.1218, 0], ["Ag", "2a", 0, 0.2104, 0.429], ["Ag", "4b", 0.1922, 0.0343, 0.2228], ["Ag", "4b", 0.2176, 0.6667, 0.0982], ["Ag", "4b", 0.2121, 0.6118, 0.824], ["Sn", "2a", 0, 0.7487, 0.475], ["Se", "2a", 0, 0.0051, 0.6129], ["Se", "2a", 0, 0.3131, 0.2028], ["Se", "2a", 0, 0.5004, 0.6221], ["Se", "2a", 0, 0.7912, 0.9556], ["Se", "4b", 0.2404, 0.2536, 0.8478]], "relaxed_in": "r²SCAN", "starting_structure": "a calculated one from the Open Quantum Materials Database"}, "values": {"electron_mass_mₑ": 0.097, "electron_masses_by_direction_mₑ": {"along b": 0.085, "along c": 0.097, "along a": 0.11}, "electron_density_of_states_mass_mₑ": 0.089, "effective_density_of_conduction_states_at_300_K_per_cm3": 6.6e+17, "conduction_bottom_at": "Γ", "distance_to_the_next_conduction_band_eV": 0.85, "hole_mass_mₑ": 2.0, "hole_masses_by_direction_mₑ": {"along c": 1.9, "along b": 1.9, "along a": 2.4}, "hole_density_of_states_mass_mₑ": 3.5, "effective_density_of_valence_states_at_300_K_per_cm3": 1.7e+20, "valence_top_at": "Γ", "distance_to_the_next_valence_band_eV": 0.03}, "measured": ["Measured: electron mass 0.2 m_e (300 K, density-of-states mass from Seebeck and Hall data)."], "ground_state": {"method": "r²SCAN", "program": "dft", "energy_above_hull_meV_per_atom": 0, "magnetic_order": "none"}, "notes_on_the_results": {"notes": ["With spin–orbit coupling the valence top is at a point near k = (0.17, 0.12, 0), so the holes' masses may differ from these.", "The gap of these bands, 0.37 eV, is well under HSE06's with spin–orbit coupling, 0.80, so a light band's mass is probably too light."], "on_the_method": {"known_error": "These bands' gap is far from HSE06's, which our tests don't cover, and a light band's mass can then be off by a factor of two or more."}}, "run_times": {"this_property": ["r²SCAN single point with band energies, 6 runs (30 atoms, 36 k-points): from 47 s (bands at 24 k-points) to 9.7 min (bands at 320 k-points) on 16 vCPUs (Intel Xeon), summing to 29 min.", "BoltzTraP2, band interpolation and Boltzmann transport (30 atoms, 9 bands, 596 irreducible k-points): 13 s on 4 vCPUs (Intel Xeon).", "Together these used 7.7 vCPU-hours."]}}